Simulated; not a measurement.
{"formula": "HfMnNiAl5", "space_group": "I4mm", "property": "electric field gradients and quadrupole couplings", "method": {"name": "r²SCAN", "program": "our DFT code", "known_error": "In our tests on 74 crystals, none a known magnet or with a U, 83 quadrupole couplings lay typically 10% from the measured ones, but small ones can be far off, and in four salts with nearly degenerate d orbitals Fe's Mössbauer splittings were mostly 1.6 to 3 times too large."}, "notes": ["The gradients are for atoms at rest. Vzz is the tensor's principal value of largest size. A coupling is the size of eQVzz/h, for the isotope's tabulated quadrupole moment Q (Stone, IAEA, INDC(NDS)-0833, 2021). A site's number counts its element's sites in the structure's order.", "Spin–orbit coupling is left out, which can move the gradients at and beside Hf. In our tests it moved some heavy elements' by next to nothing, and Bi's in Bi₂Se₃ by over half.", "The gradient at Ni is less sure than the known error says. In our repeats of gradients over 0.3 × 10²¹ V/m² that passed our other checks, our DFT code's and VASP's sizes differed by over a quarter at 17 of 48 sites of Ni and 12 of 44 of Ir, against 4% of all others.", "The gradients are those of the magnetic state, whose order, uneven filling of the orbitals or slight distortion can give a site a gradient or an asymmetry that the structure's symmetry forbids. Where it makes a site's atoms differ, the largest is given. An NQR line leaves out the hyperfine field of that order, which would split it.", "The remaining notes are on the crystal's structure and ground state.", "r²SCAN can give a metal moments that are too large, or that the real one lacks, and can choose the wrong order."], "caution": "Some of these results are doubtful; see the notes after them.", "structure": {"cell": {"a": 3.987, "c": 14.912}, "sites": [["Hf", "2a", 0, 0, 0], ["Mn", "2a", 0, 0, 0.2406], ["Ni", "2a", 0, 0, 0.7548], ["Al", "2a", 0, 0, 0.4924], ["Al", "4b", 0, 0.5, 0.1386], ["Al", "4b", 0, 0.5, 0.354]], "relaxed_in": "r²SCAN", "starting_structure": "a calculated one from the Open Quantum Materials Database"}, "values": {"sites": {"Hf": {"Vzz_1e21_V_per_m2": -1.67, "asymmetry": 0.0, "isotope": "177Hf", "quadrupole_coupling_size_MHz": 136, "highest_NQR_line_MHz": 29.2}, "Mn": {"Vzz_1e21_V_per_m2": -1.44, "asymmetry": 0.0, "isotope": "55Mn", "quadrupole_coupling_size_MHz": 11.5, "highest_NQR_line_MHz": 3.45}, "Ni": {"Vzz_1e21_V_per_m2": 1.19, "asymmetry": 0.0, "isotope": "61Ni", "quadrupole_coupling_size_MHz": 4.65, "highest_NQR_line_MHz": 2.33}, "Al1": {"Vzz_1e21_V_per_m2": 3.08, "asymmetry": 0.0, "Vzz_axis": "along c", "isotope": "27Al", "quadrupole_coupling_size_MHz": 10.9, "highest_NQR_line_MHz": 3.28}, "Al2": {"Vzz_1e21_V_per_m2": 2.06, "asymmetry": 0.51, "Vzz_axis": "at right angles to c", "isotope": "27Al", "quadrupole_coupling_size_MHz": 7.29, "highest_NQR_line_MHz": 2.09}, "Al3": {"Vzz_1e21_V_per_m2": 0.9, "asymmetry": 0.17, "Vzz_axis": "at right angles to c", "isotope": "27Al", "quadrupole_coupling_size_MHz": 3.19, "highest_NQR_line_MHz": 0.95}}}, "ground_state": {"method": "r²SCAN", "program": "our DFT code", "energy_above_hull_meV_per_atom": 60, "magnetic_order": "ferromagnetic"}, "notes_on_the_results": {"notes": ["By Löwdin's projections, Al1's p orbital along the axis of Vzz holds 0.59 electrons, and the two across it 0.77 each on average; Al2's p orbital along the axis of Vzz holds 0.71 electrons, and the two across it 0.82 each on average; Al3's p orbital along the axis of Vzz holds 0.74 electrons, and the two across it 0.81 each on average. These counts move charge from anions to cations, so they compare only between sites with like neighbours, and to about 0.03 electron. In our tests an imbalance of under 0.2 electron followed the gradient poorly.", "At Hf, Mn and Ni, a coarser mesh of k-points may change the gradient by up to a quarter, or by 0.04 × 10²¹ V/m² where it is small."]}, "run_times": {"this_property": ["Our DFT code, r²SCAN single point with electric field gradients, 2 runs (8 atoms, spin-polarised): 47 s (1,728 k-points) and 83 s (3,456 k-points) on 16 vCPUs (AMD EPYC).", "Our DFT code, r²SCAN single point (8 atoms, 784 k-points, spin-polarised): 84 s on 4 vCPUs (AMD EPYC).", "Together these used 40 vCPU-minutes."]}}